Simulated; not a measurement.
{"formula": "ScB2C2", "space_group": "Pbam", "property": "surface energy and work function", "of": {"face": "(0 1 0)", "terminations": ["half a plane of BC, with Sc at 0.42 Å beneath it as cut", "half a plane of BC, with BC at 1.22 Å beneath it as cut"]}, "method": {"name": "r²SCAN on a slab", "program": "dft", "known_error": "In our r²SCAN tests, work functions were 0.2 eV too low on average and up to 0.7 (37 faces of 16 crystals), and five elements' mean surface energies within 21% of measurement; compounds' are untested."}, "notes": ["The surface stress is rough: in our test on one face of a metal, it went from 0.8 to 1.9 N/m with the mesh and the thickness.", "The cut leaves half of one plane on each side, and a face that ends in a whole plane can have very different values.", "The slab's two sides differ, so its energy and stress are their means, and any pair of numbers is in the order of the terminations.", "The slab is bare and stoichiometric. A learned potential (PET-OMat) chose its cut and starting positions, from which r²SCAN relaxed it, with its middle held. A reconstruction may have been missed, and no other thickness was tried."], "values": {"mean_surface_energy_J_per_m2": 3.23, "work_function_eV": [3.25, 5.06], "mean_tensile_surface_stress_averaged_over_directions_N_per_m": -0.4, "outer_atoms_move_out_from_slab_middle_A": [{"C": 0.01, "B": -0.37}, {"C": -0.24, "B": -0.23}]}, "structure": {"cell": {"a": 5.266, "b": 10.171, "c": 3.446}, "sites": [["Sc", "4g", 0.1384, 0.1484, 0], ["B", "4h", 0.0131, 0.6888, 0.5], ["B", "4h", 0.1439, 0.9646, 0.5], ["C", "4h", 0.1074, 0.5447, 0.5], ["C", "4h", 0.2026, 0.8091, 0.5]], "relaxed_in": "r²SCAN", "starting_structure": "a calculated one from the Materials Project", "slab": {"atoms": 40, "thickness_A": 10.2, "surface_cell": {"a": 5.27, "b": 6.89, "gamma": 90.0}}}, "ground_state": {"method": "r²SCAN", "program": "dft", "energy_above_hull_meV_per_atom": 4, "magnetic_order": "none"}, "notes_on_the_results": {"notes": ["The cut breaks 22.0 Sc–B (2.52 to 2.55 Å), 22.0 Sc–C (2.52 to 2.53 Å) and 11.0 B–C (1.55 to 1.61 Å) bonds per nm², for the two new faces together.", "Another cut of this face gives 3.35 J/m², as the mean of its two sides."]}, "run_times": {"this_property": ["The learned potential PET-OMat, first guess at the structure, which DFT may not use (20 atoms): 8 s on 4 vCPUs (Intel Xeon).", "The learned potential PET-OMat, screening and relaxations of candidate slabs, 4 runs: from 84 s (at most 112 atoms, 1 face) to 7.2 min (at most 112 atoms, 14 faces) on 16 vCPUs (AMD EPYC), summing to 16 min.", "r²SCAN relaxation in a fixed cell, 5 runs (cell with vacuum): from 16 s (20 atoms, 77 k-points, 6 steps) to 69 s (60 atoms, 28 k-points, 7 steps) on 16 vCPUs (AMD EPYC), summing to 3.9 min.", "r²SCAN single point, 9 runs: from 18 s (20 atoms, 1,248 k-points) to 67 s (40 atoms, 96 k-points, cell with vacuum) on 16 vCPUs (AMD EPYC), summing to 6.0 min.", "Together these used 7.0 vCPU-hours.", "These runs were for 5 cuts of its faces together."]}}